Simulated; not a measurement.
{"formula": "AgCuAl2Te4", "space_group": "I-42m", "property": "point defect", "of": {"defect": "Al on Cu's site"}, "method": {"name": "HSE06 supercell at one k-point, with the atoms held where r²SCAN+rVV10 left them after a search in PBEsol, and corrected for its size", "program": "VASP 6.6.1, with our DFT code for the band gap and the permittivities, and pydefect 0.10.1 for the correction"}, "notes": ["Charges from +2 to −2 were calculated, in a supercell of 48 atoms whose images lie 11.4 Å apart. There, at one mean-value k-point, away from Γ, VASP relaxed 18 defect structures with PBEsol, and then, with r²SCAN+rVV10, the best at each charge that the defect held. A relaxation stops, often at its first step in the second functional, once it is predicted to gain under 4 meV more in the first or 8 meV in the second, and that gain is counted. One that runs out of steps may have up to 50 meV left. The size correction (after Kumagai and Oba) uses a static permittivity of 9.5 to 10.0 by axis.", "The remaining notes are on the crystal's structure and ground state.", "r²SCAN+rVV10 puts Cu's and Ag's filled d levels too high, so such a compound's gap is typically 0.6 to 1.1 eV too narrow, and can close.", "With spin–orbit coupling a gap in r²SCAN+rVV10 is usually too narrow, so it needn't be nearer the real one than the gap without."], "caution": "Some of these results are doubtful; see the notes after them.", "values": {"host_band_gap_eV": 1.49, "stable_charges": [2, 0], "transition_levels": [{"charges": "+2/0", "above_valence_band_eV": 1.07, "below_conduction_band_eV": 0.42}]}, "structure": {"cell": {"a": 6.072, "c": 12.382}, "sites": [["Ag", "2a", 0, 0, 0], ["Cu", "2b", 0, 0, 0.5], ["Al", "4d", 0, 0.5, 0.25], ["Te", "8i", 0.2368, 0.2368, 0.3747]], "relaxed_in": "r²SCAN+rVV10", "starting_structure": "a calculated one from the Alexandria database"}, "ground_state": {"method": "r²SCAN+rVV10", "program": "our DFT code", "energy_above_hull_meV_per_atom": 22, "magnetic_order": "none"}, "notes_on_the_results": {"notes": ["VASP then ran HSE06 on four of the defect's structures and on the perfect cell, with the atoms held. Those are the states that were stable in r²SCAN or might become so, and the hybrid hasn't tested any other charge. The valence-band top is the perfect cell's highest level, moved by r²SCAN's step from its k-point to the true top, and the gap of 1.5 eV is HSE06's by our DFT code. These values leave out spin–orbit coupling, which narrows the ground state's gap by 0.17 eV.", "As the Fermi level rises through the gap, the defect's charge goes from +2 to 0. (+2/0) lies 1.07 eV above the valence-band top and 0.42 eV below the conduction-band bottom. It takes more than one electron at once (negative U), and there the charge +1 lies 0.33 eV higher by a hydrogen-like estimate. No negative state was found to be stable in the gap (though the crossing (0/−1) lies only 0.13 eV inside the conduction band).", "Counting from the valence-band top, the study from r²SCAN+rVV10's energies, in the same gap, has (+2/0) at 1.05 eV.", "At a charge of +2, it has 4 Te at 2.63 Å, where Cu had 4 Te at 2.56 Å. At a charge of 0, it has 3 Te at 2.81 Å, 1 Ag at 2.81 Å and 2 Al at 2.88 Å, where Cu had 4 Te at 2.56 Å (of which 1 Te is now 4.42 Å away), and lies 2.1 Å off the site.", "At a charge of 0 it has moved so far that it is really an interstitial beside a vacancy. Only the nearest neighbours are listed, so longer bonds may be left out."], "on_the_method": {"known_error": "This sort of defect wasn't checked systematically, but donors' levels deeper than 0.1 eV were 0.3 eV from measured ones on average, and anion vacancies' 0.5 eV."}}, "run_times": {"this_property": ["Our DFT code, r²SCAN single point, 2 runs (8 atoms): 7 s (36 k-points) and 14 s (200 k-points) on 4 vCPUs (AMD EPYC).", "Our DFT code, r²SCAN single point with band energies, 2 runs (8 atoms, 36 k-points): 10 s (bands at 14 k-points) and 15 s (bands at 49 k-points) on 4 vCPUs (AMD EPYC).", "Our DFT code, HSE06 single point with band energies (8 atoms, 75 k-points, bands at 3 k-points): 83 s on 16 vCPUs (AMD EPYC).", "Our DFT code, r²SCAN single point with band energies (8 atoms, 75 k-points, bands at 4 k-points): 8 s on 4 vCPUs (AMD EPYC).", "Our DFT code, r²SCAN DFPT Γ-point phonons, permittivity and Born charges with their ground state (8 atoms, 5×5×5 k-mesh, 9×9×9 k-mesh for the density and further k-points of its own for the field's response): 2.0 min on 16 vCPUs (AMD EPYC).", "pydefect, finite-size charge corrections, 22 runs: 2 to 3 s each on 4 vCPUs (AMD EPYC), summing to 47 s.", "Its runs, timed or not, include those on the perfect crystal, and the semilocal search for the defect's structures."]}}